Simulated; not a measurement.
{"material": "amorphous Al₂Zr₂O₇ on 4H-SiC", "family": "amorphous insulators on GaN and silicon carbide", "design": {"channel": "4H-SiC", "host": "Al", "guest": "Zr", "share": 0.5, "nitrogen": 0}, "what": "one cell of amorphous Al₂Zr₂O₇", "formula": "Al20Zr20O70", "method": "Quenched from the melt with the learned potential PET-MAD, which also gave the vibrations, and relaxed with its cell in r²SCAN (our DFT code). The gap with vibrations is from one snapshot, so its difference from the gap at rest is noisy. A gap is at Γ. It passes over one filled level for every 20 anions, and up to as many empty ones that are spread over fewer than ten atoms. The optical permittivity is from r²SCAN in VASP.", "check_against_measurements": {"summary": "Barriers for holes were compared with 18 photoemission values from three groups, mostly of simple oxides on GaN. A change of insulator within one group's values was 0.63 eV off, against 1.03 eV for predicting no change, but among the metal oxides alone it was hardly better than predicting no change. Barriers for electrons failed the same check (1.6 eV off, no better than no change), and oxynitrides, the interface's own dipole and the other properties are unchecked.", "properties": {"barrier for holes": {"bar": "missed, with an error in a change of 0.63 eV, where 0.5 was allowed and predicting no change gives 1.03", "least_change_taken_as_resolved": "0.65 eV"}}, "failed": {"barrier for electrons": "an error in a change of 1.63 eV, against a bar of 0.50 and 1.60 for predicting no change"}}, "known_limit": "Against 12 measured cases on GaN and SiC, ten of this method's conduction edges were within about 0.8 eV, as often high as low. MgO's was about 3 eV too low, and that of an oxide of Al and Ti 1.5 eV too high. So a change in the barrier for electrons between insulators was no better than predicting none.", "caveats": ["By our own rule, a cell is partly crystallised if its cations' strongest Bragg peak is over half a perfect crystal's. Glassy ones have 0.15 to 0.4 of it, and some lie between.", "The hybrid's gaps of these glasses can miss those of real films by about 2 eV either way. Silica's is 9.9 eV against a measured 8.9 (Afanas'ev and Stesmans, 2000), and MgO's barriers on GaN are 2.3 eV for holes and 0.1 for electrons, against a measured 1.2 and 2.8 (Supardan and colleagues, 2019)."], "quench_ps": 14.7, "partly_crystallised": false, "density_g_cm3": 4.076, "optical_permittivity_zz": 3.495, "gap_ev": {"r2scan": 4.51, "hse06": 5.62, "dielectric_dependent_pbe0": 6.733, "dielectric_dependent_pbe0_with_vibrations": 6.335}, "cations": {"Al": {"anions_around": 4.4, "median_bond_angstrom": 1.797}, "Zr": {"anions_around": 6.15, "median_bond_angstrom": 2.113}}, "largest_force_left_ev_angstrom": 0.03, "structure_from_learned_potential": {"lattice_angstrom": [[11.257, 0.0, 0.0], [0.0, 11.257, 0.0], [0.0, 0.0, 11.257]], "sites_fractional": [["Al", 0.7936, 0.9108, 0.5723], ["O", 0.6763, 0.4559, 0.4927], ["O", 0.5721, 0.2704, 0.6017], ["Al", 0.8284, 0.47, 0.0856], ["O", 0.922, 0.3531, 0.4664], ["O", 0.0047, 0.4905, 0.2935], ["O", 0.1511, 0.2972, 0.1759], ["Zr", 0.2924, 0.1737, 0.0504], ["O", 0.67, 0.8956, 0.6899], ["O", 0.7027, 0.0253, 0.2253], ["O", 0.9454, 0.2228, 0.2524], ["O", 0.5981, 0.287, 0.1625], ["O", 0.3354, 0.7156, 0.7014], ["O", 0.4838, 0.8986, 0.8116], ["Zr", 0.7727, 0.8624, 0.3009], ["Al", 0.5503, 0.9743, 0.2183], ["Zr", 0.9669, 0.7198, 0.5257], ["O", 0.1618, 0.2682, 0.9622], ["Al", 0.4136, 0.8896, 0.9577], ["Zr", 0.0053, 0.2315, 0.0835], ["O", 0.0511, 0.9274, 0.782], ["Al", 0.1826, 0.2879, 0.6499], ["Al", 0.2437, 0.4284, 0.1705], ["O", 0.2802, 0.7968, 0.9523], ["Zr", 0.7534, 0.2151, 0.2326], ["O", 0.2304, 0.3988, 0.7633], ["O", 0.4718, 0.3432, 0.3832], ["O", 0.6105, 0.5522, 0.1124], ["O", 0.8801, 0.8055, 0.6688], ["Zr", 0.1886, 0.7906, 0.7832], ["Zr", 0.3523, 0.5465, 0.7682], ["O", 0.9446, 0.8556, 0.2132], ["O", 0.1548, 0.3944, 0.5292], ["O", 0.5679, 0.3535, 0.8312], ["Al", 0.448, 0.1786, 0.6118], ["Al", 0.8553, 0.3733, 0.8589], ["O", 0.1864, 0.5304, 0.067], ["Zr", 0.2656, 0.7532, 0.4996], ["O", 0.4429, 0.8224, 0.5309], ["O", 0.6639, 0.1233, 0.8597], ["O", 0.0165, 0.2637, 0.6492], ["Zr", 0.5425, 0.4202, 0.0124], ["Al", 0.255, 0.6787, 0.0614], ["O", 0.3784, 0.6762, 0.1527], ["O", 0.1211, 0.7436, 0.6205], ["Al", 0.288, 0.0681, 0.7883], ["Al", 0.608, 0.3186, 0.458], ["Zr", 0.5464, 0.7139, 0.139], ["Zr", 0.6208, 0.4398, 0.6804], ["O", 0.1695, 0.1486, 0.7365], ["Al", 0.825, 0.1077, 0.9484], ["O", 0.3075, 0.0298, 0.9377], ["O", 0.4483, 0.2335, 0.9861], ["Zr", 0.0157, 0.6609, 0.2468], ["Zr", 0.62, 0.7611, 0.8135], ["Al", 0.5304, 0.2046, 0.8592], ["O", 0.6994, 0.2188, 0.395], ["Zr", 0.2684, 0.0526, 0.3198], ["O", 0.283, 0.9369, 0.704], ["O", 0.9574, 0.3937, 0.0092], ["O", 0.7908, 0.4114, 0.2275], ["O", 0.0986, 0.7055, 0.3984], ["O", 0.9129, 0.5535, 0.5601], ["O", 0.1382, 0.7509, 0.1404], ["O", 0.7334, 0.7886, 0.1306], ["O", 0.4202, 0.5199, 0.9251], ["O", 0.4867, 0.0317, 0.577], ["O", 0.5796, 0.8279, 0.2878], ["O", 0.4215, 0.1485, 0.7632], ["O", 0.4617, 0.0198, 0.34], ["O", 0.8104, 0.2088, 0.0604], ["O", 0.5291, 0.7569, 0.9655], ["Zr", 0.0784, 0.3228, 0.3635], ["O", 0.8917, 0.8722, 0.4521], ["O", 0.9014, 0.2126, 0.8518], ["Zr", 0.0594, 0.9126, 0.0968], ["Zr", 0.3281, 0.4294, 0.4774], ["O", 0.8552, 0.6696, 0.3519], ["O", 0.8957, 0.6113, 0.0963], ["O", 0.7429, 0.4328, 0.9581], ["O", 0.3921, 0.3988, 0.137], ["O", 0.6824, 0.9196, 0.4593], ["O", 0.3312, 0.6036, 0.4549], ["O", 0.974, 0.0595, 0.0228], ["O", 0.5892, 0.6066, 0.7423], ["O", 0.7918, 0.3847, 0.7084], ["O", 0.8313, 0.9827, 0.8546], ["O", 0.248, 0.8993, 0.3974], ["Al", 0.841, 0.7405, 0.0301], ["Al", 0.7199, 0.0293, 0.7506], ["O", 0.2366, 0.4282, 0.3236], ["O", 0.1813, 0.6125, 0.8454], ["O", 0.1853, 0.0368, 0.1548], ["O", 0.4345, 0.4666, 0.6309], ["Al", 0.5265, 0.9303, 0.4521], ["O", 0.1631, 0.167, 0.3963], ["Al", 0.462, 0.2976, 0.2344], ["Al", 0.9345, 0.4046, 0.6263], ["Zr", 0.8329, 0.4858, 0.3896], ["Al", 0.4322, 0.9064, 0.6638], ["O", 0.3201, 0.2522, 0.57], ["O", 0.3668, 0.1764, 0.215], ["O", 0.474, 0.9399, 0.0919], ["O", 0.9816, 0.4485, 0.7876], ["Al", 0.91, 0.8485, 0.8212], ["O", 0.832, 0.0553, 0.6384], ["O", 0.7833, 0.748, 0.8827], ["Zr", 0.9875, 0.1088, 0.7321], ["Zr", 0.1192, 0.4469, 0.9002], ["O", 0.9726, 0.8117, 0.9667]]}, "structure_after_r2scan": {"lattice_angstrom": [[10.986, -0.101, -0.015], [-0.101, 11.178, 0.175], [-0.015, 0.175, 11.562]], "sites_fractional": [["Al", 0.7902, 0.9015, 0.5764], ["O", 0.6765, 0.4538, 0.4909], ["O", 0.5744, 0.2698, 0.5984], ["Al", 0.7753, 0.4933, 0.1009], ["O", 0.9208, 0.3525, 0.4663], ["O", 0.0043, 0.4962, 0.296], ["O", 0.1512, 0.3008, 0.1718], ["Zr", 0.2987, 0.18, 0.0532], ["O", 0.6614, 0.8743, 0.6898], ["O", 0.6998, 0.0225, 0.2333], ["O", 0.9422, 0.2301, 0.246], ["O", 0.6017, 0.2967, 0.1571], ["O", 0.3874, 0.7369, 0.7391], ["O", 0.5011, 0.9204, 0.8279], ["Zr", 0.771, 0.8562, 0.3058], ["Al", 0.5456, 0.967, 0.2304], ["Zr", 0.9765, 0.7214, 0.5375], ["O", 0.1732, 0.268, 0.9601], ["Al", 0.4159, 0.8964, 0.9647], ["Zr", 0.0057, 0.2343, 0.0772], ["O", 0.0549, 0.9179, 0.7859], ["Al", 0.1834, 0.2877, 0.6479], ["Al", 0.243, 0.4346, 0.1649], ["O", 0.2745, 0.8019, 0.9571], ["Zr", 0.7525, 0.2132, 0.2293], ["O", 0.2364, 0.3974, 0.7541], ["O", 0.4735, 0.3471, 0.3776], ["O", 0.6218, 0.5532, 0.103], ["O", 0.8847, 0.7996, 0.6755], ["Zr", 0.1978, 0.7945, 0.7839], ["Zr", 0.3693, 0.5506, 0.7613], ["O", 0.9449, 0.8639, 0.2166], ["O", 0.1556, 0.3937, 0.523], ["O", 0.5695, 0.3527, 0.8246], ["Al", 0.4472, 0.1776, 0.6175], ["Al", 0.8625, 0.378, 0.8622], ["O", 0.1879, 0.5336, 0.0552], ["Zr", 0.2639, 0.759, 0.4703], ["O", 0.4243, 0.8368, 0.5355], ["O", 0.6662, 0.1194, 0.8561], ["O", 0.013, 0.2612, 0.647], ["Zr", 0.5426, 0.4111, 0.9994], ["Al", 0.2525, 0.6826, 0.0656], ["O", 0.3756, 0.6646, 0.1576], ["O", 0.147, 0.7529, 0.6128], ["Al", 0.2867, 0.0728, 0.7993], ["Al", 0.6087, 0.3146, 0.4555], ["Zr", 0.546, 0.7161, 0.1407], ["Zr", 0.6234, 0.4378, 0.6724], ["O", 0.1654, 0.1482, 0.741], ["Al", 0.8204, 0.1048, 0.9431], ["O", 0.3124, 0.0348, 0.9454], ["O", 0.4632, 0.231, 0.985], ["Zr", 0.0061, 0.6669, 0.2475], ["Zr", 0.6042, 0.7503, 0.8218], ["Al", 0.5343, 0.2026, 0.8561], ["O", 0.6891, 0.2127, 0.3864], ["Zr", 0.2657, 0.0612, 0.3144], ["O", 0.2902, 0.9439, 0.7183], ["O", 0.9711, 0.3873, 0.989], ["O", 0.7831, 0.4158, 0.2364], ["O", 0.0909, 0.7039, 0.3993], ["O", 0.9147, 0.5541, 0.5571], ["O", 0.1355, 0.751, 0.1441], ["O", 0.7313, 0.7944, 0.1286], ["O", 0.4143, 0.5088, 0.9204], ["O", 0.5, 0.0325, 0.5972], ["O", 0.5797, 0.8161, 0.287], ["O", 0.4178, 0.1585, 0.7654], ["O", 0.4612, 0.0167, 0.3501], ["O", 0.8068, 0.197, 0.0593], ["O", 0.5172, 0.7548, 0.9712], ["Zr", 0.0749, 0.325, 0.358], ["O", 0.892, 0.8641, 0.4603], ["O", 0.8988, 0.2124, 0.8484], ["Zr", 0.0598, 0.9169, 0.0954], ["Zr", 0.3297, 0.4309, 0.4713], ["O", 0.8401, 0.6715, 0.3437], ["O", 0.8854, 0.6109, 0.1011], ["O", 0.7435, 0.4289, 0.9629], ["O", 0.3895, 0.3915, 0.1273], ["O", 0.6786, 0.911, 0.4626], ["O", 0.3372, 0.6073, 0.4504], ["O", 0.9761, 0.0599, 0.0148], ["O", 0.5822, 0.5913, 0.7538], ["O", 0.7942, 0.3875, 0.7121], ["O", 0.8283, 0.9774, 0.8524], ["O", 0.239, 0.8956, 0.3607], ["Al", 0.8341, 0.741, 0.03], ["Al", 0.7039, 0.0132, 0.7532], ["O", 0.2404, 0.4308, 0.3162], ["O", 0.1941, 0.6145, 0.8237], ["O", 0.1828, 0.0491, 0.1515], ["O", 0.4367, 0.4697, 0.621], ["Al", 0.5247, 0.9449, 0.4717], ["O", 0.1577, 0.1676, 0.3928], ["Al", 0.4666, 0.3038, 0.2332], ["Al", 0.9363, 0.4047, 0.6258], ["Zr", 0.8314, 0.4872, 0.3899], ["Al", 0.4373, 0.8949, 0.6814], ["O", 0.319, 0.2476, 0.5666], ["O", 0.3782, 0.174, 0.2138], ["O", 0.472, 0.9277, 0.1046], ["O", 0.9903, 0.4507, 0.7787], ["Al", 0.9084, 0.8424, 0.8259], ["O", 0.8209, 0.0453, 0.6427], ["O", 0.7753, 0.7418, 0.8859], ["Zr", 0.9802, 0.1076, 0.7339], ["Zr", 0.1306, 0.445, 0.891], ["O", 0.9686, 0.8128, 0.9728]]}, "run_times": ["r²SCAN and HSE06 on the channel's crystal in our DFT code (8 atoms): 8 s on 16 vCPUs (Intel Xeon).", "melt, quench and vibrations of the glass with PET-MAD, 6 runs (110 atoms): 1,083 to 4,447 s each on 4 vCPUs (AMD EPYC, Intel Xeon).", "r²SCAN relaxation of the glass in our DFT code, 6 runs (110 atoms): 102 to 348 s each on 16 vCPUs (AMD EPYC, Intel Xeon).", "levels of the glass in our DFT code, once with HSE06 and twice with dielectric-dependent PBE0, 6 runs (110 atoms): 188 to 1,112 s each on 16 vCPUs (AMD EPYC, Intel Xeon).", "melt and quench of the insulator on the channel with PET-MAD, 10 runs (279 atoms): 1,060 to 5,962 s each on 16 vCPUs (AMD EPYC, Intel Xeon).", "r²SCAN relaxation of the stack in our DFT code, 10 runs (375 atoms): 129 to 354 s each on 16 vCPUs (AMD EPYC, Intel Xeon)."]}